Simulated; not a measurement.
{"formula": "Cs3Al2Sb3", "space_group": "P2_1/m", "property": "point defect", "of": {"defect": "Sb vacancy", "site": ["Sb", "2e", 0.6812, 0.25, 0.2682]}, "method": {"name": "HSE06 supercell at one k-point, with the atoms held where r²SCAN+rVV10 left them after a search in PBEsol, and corrected for its size", "program": "VASP 6.6.1, with our DFT code for the band gap and the permittivities, and pydefect 0.10.1 for the correction", "known_error": "Seven anion vacancies' levels were 0.5 eV from measured ones on average."}, "notes": ["Charges from +3 to +1 were calculated, in a supercell of 48 atoms whose images lie 10.7 Å apart. There, at one mean-value k-point, away from Γ, VASP relaxed nine defect structures with PBEsol, and then, with r²SCAN+rVV10, the best at each charge that the defect held. A relaxation stops, often at its first step in the second functional, once it is predicted to gain under 4 meV more in the first or 8 meV in the second, and that gain is counted. One that runs out of steps may have up to 50 meV left. The size correction (after Kumagai and Oba) uses a static permittivity of 9.7 to 15.3 by axis. Of three sites it is on the one that is lowest at a charge of +3, by 0.16 and 0.77 eV in PBEsol. Its other charges were started only there, and on another site its levels may differ.", "The remaining notes are on the crystal's structure and ground state.", "Without spin–orbit coupling, a narrow gap in r²SCAN+rVV10 of a compound of Sb, Te, Hg or Tl can be too wide as well as too narrow."], "caution": "Some of these results are doubtful; see the notes after them.", "values": {"host_band_gap_eV": 1.26, "stable_charges": [1, 0], "further_charges_may_be_stable": true, "transition_levels": [{"charges": "+1/0", "above_valence_band_eV": null, "below_conduction_band_eV": null}]}, "structure": {"cell": {"a": 8.562, "b": 6.374, "c": 11.609, "beta": 109.52}, "sites": [["Cs", "2e", 0.0352, 0.25, 0.1455], ["Cs", "2e", 0.3499, 0.25, 0.9416], ["Cs", "2e", 0.9632, 0.25, 0.5973], ["Al", "4f", 0.4886, 0.4992, 0.3476], ["Sb", "2e", 0.3171, 0.25, 0.4629], ["Sb", "2e", 0.6812, 0.25, 0.2682], ["Sb", "2e", 0.718, 0.25, 0.8219]], "relaxed_in": "r²SCAN+rVV10", "starting_structure": "a guess, made by putting other elements into another crystal's structure, and relaxing or resizing it with learned potentials"}, "ground_state": {"method": "r²SCAN+rVV10", "program": "our DFT code", "energy_above_hull_meV_per_atom": 0, "magnetic_order": "none"}, "notes_on_the_results": {"notes": ["VASP then ran HSE06 on three of the defect's structures and on the perfect cell, with the atoms held. Those are the states that were stable in r²SCAN or might become so, and the hybrid hasn't tested any other charge. The valence-band top is the perfect cell's highest level, moved by r²SCAN's step from its k-point to the true top, and the gap of 1.3 eV is HSE06's by our DFT code. These values leave out spin–orbit coupling, which narrows the ground state's gap by 0.02 eV.", "As the Fermi level rises through the gap, the defect's charge goes from +1 to 0. (+1/0) isn't settled: at a charge of 0, its electron might trap itself in so polar a crystal, and no distortion that would trap it was calculated. It isn't known whether the defect can turn negative.", "Counting from the valence-band top, the study from r²SCAN+rVV10's energies, in the same gap, has (+1/0) not settled.", "At a charge of +1, its 2 nearest Al (at first 2.67 Å away) move by under 0.05 Å on average.", "Not every starting structure settled in the search for a distortion that traps an electron at a charge of +3, so a lower state at a charge of +2 may have been missed."]}, "run_times": {"this_property": ["Our DFT code, r²SCAN single point (16 atoms, 18 k-points): 5 s on 4 vCPUs (AMD EPYC).", "Our DFT code, r²SCAN single point (16 atoms, 72 k-points): 6 s on 16 vCPUs (AMD EPYC).", "Our DFT code, r²SCAN single point with band energies, 2 runs (16 atoms, 18 k-points): 6 s (bands at 27 k-points) and 8 s (bands at 56 k-points) on 16 vCPUs (AMD EPYC).", "Our DFT code, r²SCAN single point with band energies (16 atoms, 36 k-points, bands at 4 k-points): 10 s on 4 vCPUs (AMD EPYC).", "Our DFT code, HSE06 single point with band energies (16 atoms, 24 k-points, bands at 4 k-points): 1.8 min on 32 vCPUs (AMD EPYC).", "Our DFT code, r²SCAN DFPT Γ-point phonons, permittivity and Born charges with their ground state (16 atoms, 36 k-points, further k-points of its own for the field's response): 71 s on 16 vCPUs (AMD EPYC).", "pydefect, finite-size charge corrections, 15 runs: 2 to 3 s each on 4 vCPUs, summing to 33 s.", "Its runs, timed or not, include those on the perfect crystal, and the semilocal search for the defect's structures."]}}